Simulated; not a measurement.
{"material": "amorphous Al₀.₈Si₀.₂N₁.₀₇ on monolayer WSe₂", "family": "amorphous insulators on monolayer channels", "design": {"channel": "WSe2", "host": "Al", "guest": "Si", "share": 0.2, "nitrogen": 1}, "what": "one periodic stack of amorphous Al₀.₈Si₀.₂N₁.₀₇ and monolayer WSe₂, with two interfaces", "formula": "Al64W12H8N88Se24Si16", "method": "A stack is periodic, with one perfect trigonal prismatic sheet of 12 formula units between the two faces of a film of the insulator. The film was melted and quenched alone by the learned potential PET-MAD, with every mass set to 25 u, and four hydrogens on each face, which extra anions balance (two H₂O in an oxide). Restraints kept it within 21 Å, the anions apart, and each hydrogen on an anion near its face. That potential, with D3's dispersion, laid the sheet on the film and set the stack's height. Then r²SCAN+rVV10 relaxed its atoms for up to about eight steps at Γ, and r²SCAN at one other k-point lined up the sheet and the film's middle by the potentials at their atoms. The insulator's edges are medians over 6 cells of the glass alone, which PET-MAD quenched and r²SCAN relaxed. They are from PBE0 with 1/ε∞ of exact exchange, in one snapshot of PET-MAD's zero-point and 300 K vibrations. The sheet is cut from the 2H crystal, as r²SCAN+rVV10 relaxes that. Its edges are the free sheet's in HSE06, each moved as spin–orbit coupling moves r²SCAN's. The code is our DFT code, but for the crystal, the spin–orbit shifts and the glass's ε∞, which are VASP's.", "check_against_measurements": {"summary": "This method failed its check, against 20 barriers for holes by photoemission on MoS₂ and WS₂ of one or more layers. A change of insulator was 1.31 eV off (root mean square), where 0.5 was allowed and predicting no change gives 1.28. The values were 1.0 eV off, and the worst, one each of TiO₂ and ZnO, 2.5 eV. Three changes of channel on silica were 0.95 eV off, against 0.57. Six conduction edges by internal photoemission were from 0.4 eV too low to 1.4 eV too high. These figures are from before hydrogen was tethered to the anions in the melt. The channel's gap, which the barrier for electrons subtracts, is unchecked, as are the density, the permittivity and the bonds.", "properties": {}}, "caveats": ["The barriers rest on the dipoles of the film's faces, which the potential and the assumed amount of hydrogen set, and the standard errors leave that out. The potential feels no long-range field, and nothing keeps a film unpolarised. So a stack's barriers are for the film's middle, between faces whose own can differ by 2 eV. An insulator that is grown on a sheet may meet it quite differently, and its screening of the sheet's gap isn't included.", "A stack has a gap if r²SCAN gives it over 0.3 eV at its one k-point. The others are averaged in, and the mean is unsound if they are the majority.", "By our own rule, a cell is partly crystallised if its cations' strongest Bragg peak is over half a perfect crystal's. Glassy ones have 0.15 to 0.4 of it, and some lie between.", "The hybrid's gaps of these glasses can miss those of real films by about 2 eV either way. Silica's is 9.9 eV against a measured 8.9 (Afanas'ev and Stesmans, 2000).", "The quick quench leaves defects in some films, such as molecules of water, or silicon with under four anions."], "this_stack": {"electron_barrier_ev": 1.086, "hole_barrier_ev": 1.334, "r2scan_gap_at_one_k_point_ev": 1.283}, "mean_of_all_stacks": {"electron_barrier_ev": 1.267, "hole_barrier_ev": 1.153, "percent_with_a_gap": 100.0}, "partly_crystallised": false, "strongest_bragg_peak_of_the_cations": 0.237, "closest_pair_across_without_hydrogen": {"atoms": "Se–N", "angstrom": 2.99}, "hydrogens_on_no_anion": 0, "oxygens_with_two_or_more_hydrogens": 0, "silicons_with_under_four_anions": 0, "quench_ps": 14.4, "structure_from_learned_potential": {"lattice_angstrom": [[11.424, 0.0, 0.0], [-5.712, 9.894, 0.0], [0.0, 0.0, 26.454]], "sites_fractional": [["W", 0.2032, 0.6719, 0.0609], ["Se", 0.8702, 0.3373, 0.998], ["Se", 0.8703, 0.3388, 0.1239], ["W", 0.3699, 0.0043, 0.06], ["Se", 0.0363, 0.6686, 0.9962], ["Se", 0.0363, 0.6721, 0.1233], ["W", 0.2034, 0.1717, 0.0599], ["Se", 0.8684, 0.8383, 0.9973], ["Se", 0.873, 0.839, 0.124], ["W", 0.3711, 0.504, 0.0619], ["Se", 0.0362, 0.171, 0.9976], ["Se", 0.0385, 0.1716, 0.1239], ["W", 0.5384, 0.8397, 0.0623], ["Se", 0.2035, 0.5033, 0.9997], ["Se", 0.2032, 0.5051, 0.124], ["W", 0.5373, 0.339, 0.0605], ["Se", 0.2035, 0.0048, 0.9966], ["Se", 0.199, 0.0016, 0.1207], ["W", 0.7062, 0.6723, 0.0619], ["Se", 0.3712, 0.3397, 0.9976], ["Se", 0.3696, 0.3355, 0.1237], ["W", 0.8708, 0.0052, 0.0613], ["Se", 0.5408, 0.6734, 0.0005], ["Se", 0.5377, 0.6713, 0.1249], ["W", 0.7049, 0.1713, 0.0608], ["Se", 0.3727, 0.8377, 0.9989], ["Se", 0.369, 0.8391, 0.1242], ["W", 0.8701, 0.505, 0.0604], ["Se", 0.5383, 0.1718, 0.9975], ["Se", 0.5383, 0.1722, 0.1223], ["W", 0.0346, 0.8357, 0.0588], ["Se", 0.7037, 0.5067, 0.9981], ["Se", 0.704, 0.5039, 0.1241], ["W", 0.036, 0.3368, 0.0613], ["Se", 0.7041, 0.0041, 0.9988], ["Se", 0.7051, 0.0065, 0.1247], ["Al", 0.0715, 0.8906, 0.3321], ["Si", 0.0007, 0.1169, 0.4947], ["N", 0.6418, 0.328, 0.4925], ["N", 0.3452, 0.9247, 0.6919], ["Al", 0.9141, 0.594, 0.3896], ["N", 0.2542, 0.3194, 0.3012], ["N", 0.6117, 0.2849, 0.3901], ["Si", 0.1518, 0.3696, 0.4358], ["Al", 0.9494, 0.7451, 0.6713], ["N", 0.4613, 0.8293, 0.6053], ["N", 0.189, 0.2013, 0.6159], ["Al", 0.1498, 0.2218, 0.8399], ["N", 0.0122, 0.8783, 0.2632], ["Al", 0.348, 0.0593, 0.3776], ["N", 0.2345, 0.6666, 0.8145], ["N", 0.9699, 0.8998, 0.7975], ["Si", 0.7725, 0.0758, 0.4785], ["N", 0.222, 0.7898, 0.2557], ["Al", 0.9435, 0.6419, 0.5119], ["N", 0.9258, 0.1102, 0.7076], ["Al", 0.9215, 0.0897, 0.3833], ["N", 0.5456, 0.3094, 0.293], ["Al", 0.244, 0.2503, 0.7222], ["Si", 0.0365, 0.2777, 0.7317], ["N", 0.0569, 0.674, 0.6428], ["N", 0.7537, 0.7873, 0.3221], ["Al", 0.9593, 0.7229, 0.7916], ["Al", 0.1245, 0.7941, 0.4278], ["N", 0.6681, 0.7587, 0.5934], ["Al", 0.7428, 0.8092, 0.6594], ["N", 0.1498, 0.232, 0.4662], ["Al", 0.1733, 0.3541, 0.6191], ["Al", 0.1227, 0.9474, 0.7564], ["N", 0.4294, 0.184, 0.7634], ["Al", 0.5046, 0.3619, 0.4007], ["N", 0.3358, 0.2153, 0.3901], ["Al", 0.4565, 0.6571, 0.5829], ["Al", 0.2089, 0.1019, 0.5645], ["Al", 0.0465, 0.5492, 0.5942], ["Al", 0.563, 0.751, 0.8687], ["N", 0.8833, 0.4249, 0.4128], ["N", 0.9581, 0.1521, 0.8481], ["Al", 0.8449, 0.211, 0.5869], ["N", 0.2755, 0.7664, 0.4467], ["N", 0.6618, 0.9343, 0.5107], ["N", 0.4096, 0.659, 0.518], ["N", 0.756, 0.6479, 0.6697], ["N", 0.026, 0.2862, 0.3828], ["N", 0.8813, 0.0355, 0.4486], ["Si", 0.4298, 0.242, 0.8248], ["Al", 0.726, 0.0905, 0.2928], ["N", 0.027, 0.696, 0.8492], ["N", 0.5029, 0.4748, 0.4513], ["Si", 0.3664, 0.9422, 0.4582], ["Al", 0.6638, 0.8378, 0.3634], ["N", 0.0356, 0.0229, 0.5347], ["Si", 0.7251, 0.3121, 0.4393], ["Al", 0.6663, 0.2695, 0.8623], ["N", 0.0353, 0.4429, 0.8777], ["Al", 0.7239, 0.5506, 0.7262], ["N", 0.953, 0.6902, 0.4492], ["N", 0.0319, 0.3781, 0.5948], ["Al", 0.0956, 0.7923, 0.5874], ["N", 0.5293, 0.735, 0.4119], ["Al", 0.7673, 0.2719, 0.7518], ["Al", 0.2026, 0.1596, 0.334], ["N", 0.4731, 0.9013, 0.783], ["N", 0.5161, 0.4104, 0.8305], ["Al", 0.6843, 0.5432, 0.8497], ["N", 0.0655, 0.4829, 0.3205], ["N", 0.7626, 0.9257, 0.7983], ["Al", 0.9407, 0.3006, 0.8272], ["N", 0.7819, 0.2665, 0.3254], ["Si", 0.1957, 0.7827, 0.8385], ["Si", 0.3011, 0.0252, 0.8601], ["N", 0.2685, 0.1562, 0.8547], ["N", 0.2729, 0.4121, 0.8435], ["N", 0.3371, 0.084, 0.2184], ["N", 0.1275, 0.4642, 0.4786], ["N", 0.1829, 0.0694, 0.7034], ["N", 0.4216, 0.4134, 0.7289], ["N", 0.5406, 0.0332, 0.2841], ["Si", 0.5001, 0.3072, 0.7188], ["Al", 0.4322, 0.3792, 0.3047], ["N", 0.7606, 0.4468, 0.8768], ["Al", 0.5476, 0.7771, 0.4811], ["N", 0.9339, 0.8966, 0.6443], ["Al", 0.3972, 0.0016, 0.7565], ["N", 0.346, 0.7293, 0.3288], ["N", 0.3822, 0.6474, 0.9005], ["N", 0.3046, 0.8867, 0.8856], ["Si", 0.4531, 0.5515, 0.4067], ["N", 0.6098, 0.4623, 0.5729], ["N", 0.7878, 0.5263, 0.3367], ["N", 0.4872, 0.6763, 0.7938], ["N", 0.6938, 0.1512, 0.6987], ["Al", 0.0496, 0.0726, 0.6616], ["Al", 0.3951, 0.8588, 0.2806], ["Al", 0.5249, 0.4013, 0.5077], ["N", 0.1182, 0.2133, 0.7718], ["N", 0.6793, 0.2343, 0.5886], ["Al", 0.4566, 0.8452, 0.674], ["N", 0.8375, 0.0479, 0.2581], ["N", 0.645, 0.8807, 0.6957], ["N", 0.2398, 0.9825, 0.441], ["N", 0.3706, 0.4927, 0.6196], ["Al", 0.3892, 0.7845, 0.3917], ["Si", 0.3664, 0.7203, 0.7752], ["N", 0.8984, 0.1918, 0.5208], ["N", 0.4536, 0.9807, 0.3996], ["N", 0.523, 0.5087, 0.354], ["Al", 0.1832, 0.7436, 0.6963], ["N", 0.2836, 0.4771, 0.3976], ["N", 0.9094, 0.4836, 0.5426], ["Al", 0.4234, 0.3429, 0.6041], ["Al", 0.8938, 0.9409, 0.2894], ["Al", 0.2231, 0.5397, 0.8596], ["Si", 0.9305, 0.3601, 0.3628], ["N", 0.1706, 0.3606, 0.6915], ["Al", 0.457, 0.1339, 0.27], ["N", 0.7329, 0.0174, 0.3578], ["N", 0.7018, 0.7117, 0.8674], ["N", 0.9554, 0.35, 0.7594], ["N", 0.6095, 0.9273, 0.882], ["Al", 0.7256, 0.6295, 0.5966], ["Al", 0.2477, 0.1512, 0.4504], ["Al", 0.6987, 0.6157, 0.3321], ["N", 0.6778, 0.3739, 0.7206], ["Al", 0.4842, 0.9604, 0.8567], ["Al", 0.5225, 0.1689, 0.5329], ["Al", 0.1996, 0.9355, 0.2483], ["Al", 0.7293, 0.3941, 0.5547], ["Al", 0.633, 0.2376, 0.6558], ["N", 0.7724, 0.6401, 0.7862], ["Si", 0.7638, 0.056, 0.6806], ["Si", 0.7973, 0.7986, 0.8156], ["N", 0.0214, 0.0265, 0.3465], ["N", 0.0508, 0.7671, 0.7312], ["Al", 0.345, 0.8712, 0.567], ["N", 0.387, 0.2326, 0.539], ["N", 0.7495, 0.2024, 0.8239], ["N", 0.2399, 0.9652, 0.5956], ["Al", 0.9063, 0.8874, 0.5727], ["N", 0.1736, 0.705, 0.5503], ["N", 0.2434, 0.9328, 0.8009], ["Al", 0.2459, 0.6381, 0.4971], ["N", 0.3297, 0.6781, 0.7101], ["Al", 0.6347, 0.0988, 0.3822], ["Al", 0.1865, 0.4094, 0.3375], ["Al", 0.167, 0.6833, 0.314], ["Si", 0.6876, 0.3537, 0.331], ["Al", 0.3035, 0.0486, 0.6589], ["N", 0.7831, 0.0481, 0.617], ["N", 0.2589, 0.0297, 0.316], ["Al", 0.9918, 0.3812, 0.5206], ["Al", 0.9458, 0.0501, 0.7817], ["Al", 0.9406, 0.5375, 0.8804], ["Al", 0.3407, 0.514, 0.6887], ["Al", 0.6086, 0.8575, 0.7643], ["N", 0.4845, 0.1374, 0.8579], ["Al", 0.7659, 0.0468, 0.8496], ["N", 0.0766, 0.7432, 0.3597], ["N", 0.7138, 0.1593, 0.4445], ["N", 0.9079, 0.7266, 0.5655], ["N", 0.4333, 0.9925, 0.5156], ["Al", 0.4297, 0.4868, 0.7968], ["N", 0.4607, 0.2355, 0.6575], ["Al", 0.6443, 0.9134, 0.5792], ["H", 0.9568, 0.7838, 0.2483], ["H", 0.3736, 0.0706, 0.1855], ["H", 0.8794, 0.0888, 0.2243], ["H", 0.0242, 0.4508, 0.2854], ["H", 0.3863, 0.5885, 0.9286], ["H", 0.3322, 0.4182, 0.8737], ["H", 0.3765, 0.7222, 0.9199], ["H", 0.0213, 0.3856, 0.9093]]}, "structure_after_r2scan": {"lattice_angstrom": [[11.424, 0.0, 0.0], [-5.712, 9.894, 0.0], [0.0, 0.0, 26.454]], "sites_fractional": [["W", 0.1751, 0.594, 0.0636], ["Se", 0.8422, 0.2594, 0.9993], ["Se", 0.8432, 0.2606, 0.1261], ["W", 0.3419, 0.9285, 0.0646], ["Se", 0.0078, 0.5937, 0.999], ["Se", 0.0078, 0.5927, 0.1263], ["W", 0.1763, 0.0951, 0.0641], ["Se", 0.8416, 0.7602, 0.0005], ["Se", 0.844, 0.7606, 0.1277], ["W", 0.3425, 0.4265, 0.064], ["Se", 0.0091, 0.0928, 0.0005], ["Se", 0.0099, 0.0953, 0.1272], ["W", 0.5098, 0.7616, 0.0649], ["Se", 0.1774, 0.4277, 0.0005], ["Se", 0.1753, 0.4273, 0.1267], ["W", 0.5086, 0.261, 0.0642], ["Se", 0.176, 0.9286, 0.0008], ["Se", 0.1715, 0.9247, 0.1264], ["W", 0.6778, 0.5939, 0.0648], ["Se", 0.3427, 0.2606, 0.0005], ["Se", 0.3421, 0.2614, 0.1277], ["W", 0.843, 0.9266, 0.0644], ["Se", 0.512, 0.5942, 0.0026], ["Se", 0.5092, 0.5933, 0.1276], ["W", 0.6781, 0.0927, 0.0629], ["Se", 0.3429, 0.7644, 0.003], ["Se", 0.341, 0.7604, 0.1279], ["W", 0.8415, 0.4262, 0.0628], ["Se", 0.5093, 0.0939, 0.0008], ["Se", 0.5149, 0.095, 0.1258], ["W", 0.0077, 0.7595, 0.0631], ["Se", 0.6734, 0.4266, 0.001], ["Se", 0.6769, 0.4262, 0.1275], ["W", 0.0095, 0.2607, 0.0631], ["Se", 0.6767, 0.9246, 0.0009], ["Se", 0.6771, 0.9279, 0.1278], ["Al", 0.0726, 0.9019, 0.3308], ["Si", 0.0046, 0.1328, 0.4939], ["N", 0.6458, 0.3438, 0.4923], ["N", 0.3539, 0.9428, 0.6918], ["Al", 0.9154, 0.6086, 0.3875], ["N", 0.2537, 0.3308, 0.2983], ["N", 0.6138, 0.3006, 0.3897], ["Si", 0.1538, 0.3845, 0.4343], ["Al", 0.9571, 0.7629, 0.6708], ["N", 0.4694, 0.8478, 0.6048], ["N", 0.1894, 0.2157, 0.6172], ["Al", 0.1587, 0.2385, 0.8394], ["N", 0.0117, 0.8889, 0.2623], ["Al", 0.3515, 0.0727, 0.3744], ["N", 0.2456, 0.6839, 0.8155], ["N", 0.9795, 0.9172, 0.7971], ["Si", 0.7765, 0.0915, 0.4779], ["N", 0.2233, 0.8002, 0.2529], ["Al", 0.9413, 0.657, 0.5099], ["N", 0.9329, 0.127, 0.7081], ["Al", 0.9219, 0.1027, 0.3821], ["N", 0.5463, 0.3212, 0.2912], ["Al", 0.2508, 0.2688, 0.7206], ["Si", 0.0445, 0.2957, 0.7317], ["N", 0.0639, 0.6929, 0.6417], ["N", 0.7507, 0.7988, 0.3195], ["Al", 0.9697, 0.7403, 0.7914], ["Al", 0.1267, 0.8061, 0.426], ["N", 0.6736, 0.7751, 0.5934], ["Al", 0.7487, 0.8251, 0.6591], ["N", 0.153, 0.2466, 0.4645], ["Al", 0.1789, 0.3705, 0.6191], ["Al", 0.1321, 0.9641, 0.7564], ["N", 0.4439, 0.2013, 0.7644], ["Al", 0.5042, 0.3746, 0.4], ["N", 0.3368, 0.2281, 0.3859], ["Al", 0.4643, 0.6742, 0.5826], ["Al", 0.2167, 0.1233, 0.5646], ["Al", 0.0535, 0.5679, 0.5928], ["Al", 0.5734, 0.7685, 0.8684], ["N", 0.8859, 0.4409, 0.4115], ["N", 0.9674, 0.1693, 0.8477], ["Al", 0.851, 0.2283, 0.5866], ["N", 0.2797, 0.7823, 0.4457], ["N", 0.6656, 0.9503, 0.5103], ["N", 0.4152, 0.6747, 0.5179], ["N", 0.7633, 0.6649, 0.6698], ["N", 0.0269, 0.3, 0.382], ["N", 0.8848, 0.0501, 0.4481], ["Si", 0.4402, 0.2598, 0.8252], ["Al", 0.7258, 0.1025, 0.2912], ["N", 0.0368, 0.7139, 0.8498], ["N", 0.5052, 0.4887, 0.4506], ["Si", 0.3688, 0.9583, 0.4565], ["Al", 0.6631, 0.8506, 0.3614], ["N", 0.043, 0.0418, 0.5343], ["Si", 0.7284, 0.3282, 0.4385], ["Al", 0.6759, 0.2879, 0.8632], ["N", 0.0454, 0.4607, 0.8783], ["Al", 0.7345, 0.569, 0.7264], ["N", 0.9538, 0.7074, 0.4473], ["N", 0.0379, 0.3957, 0.5942], ["Al", 0.104, 0.8103, 0.5858], ["N", 0.5309, 0.749, 0.411], ["Al", 0.7752, 0.2891, 0.7524], ["Al", 0.2012, 0.1692, 0.3299], ["N", 0.4823, 0.9187, 0.7835], ["N", 0.5267, 0.4284, 0.8304], ["Al", 0.6951, 0.5614, 0.85], ["N", 0.0665, 0.4943, 0.3185], ["N", 0.7723, 0.9429, 0.7981], ["Al", 0.9498, 0.3182, 0.8281], ["N", 0.7806, 0.2775, 0.3252], ["Si", 0.2053, 0.7994, 0.8392], ["Si", 0.3115, 0.0426, 0.86], ["N", 0.2776, 0.1724, 0.8541], ["N", 0.2828, 0.4288, 0.8432], ["N", 0.3336, 0.0952, 0.2164], ["N", 0.1319, 0.4801, 0.4775], ["N", 0.1911, 0.0867, 0.7038], ["N", 0.4287, 0.4286, 0.7289], ["N", 0.5418, 0.045, 0.2789], ["Si", 0.5092, 0.3242, 0.7196], ["Al", 0.4312, 0.3892, 0.3044], ["N", 0.7706, 0.4651, 0.878], ["Al", 0.552, 0.7926, 0.4803], ["N", 0.939, 0.9126, 0.6443], ["Al", 0.4065, 0.0188, 0.7564], ["N", 0.3504, 0.7453, 0.3272], ["N", 0.3941, 0.6624, 0.9007], ["N", 0.3142, 0.9044, 0.8862], ["Si", 0.4545, 0.5654, 0.4056], ["N", 0.6202, 0.4819, 0.5725], ["N", 0.789, 0.54, 0.3346], ["N", 0.4969, 0.694, 0.7934], ["N", 0.7024, 0.1691, 0.6992], ["Al", 0.0549, 0.0873, 0.6618], ["Al", 0.3963, 0.8716, 0.2779], ["Al", 0.5295, 0.4174, 0.5075], ["N", 0.1269, 0.2312, 0.7712], ["N", 0.6873, 0.2515, 0.589], ["Al", 0.4652, 0.8641, 0.6734], ["N", 0.8422, 0.0638, 0.2576], ["N", 0.6522, 0.898, 0.6956], ["N", 0.2407, 0.9958, 0.4384], ["N", 0.3792, 0.5093, 0.6198], ["Al", 0.3924, 0.8006, 0.3902], ["Si", 0.3757, 0.7383, 0.7753], ["N", 0.9034, 0.2078, 0.5202], ["N", 0.4573, 0.9971, 0.3979], ["N", 0.5236, 0.5205, 0.353], ["Al", 0.1914, 0.7621, 0.695], ["N", 0.2849, 0.4885, 0.3955], ["N", 0.9156, 0.5018, 0.5413], ["Al", 0.4394, 0.3646, 0.6046], ["Al", 0.8943, 0.9524, 0.2881], ["Al", 0.2333, 0.5558, 0.8605], ["Si", 0.9312, 0.3737, 0.3616], ["N", 0.1783, 0.3812, 0.6917], ["Al", 0.4585, 0.1465, 0.2665], ["N", 0.7335, 0.0304, 0.3569], ["N", 0.7117, 0.7298, 0.8673], ["N", 0.9629, 0.366, 0.7604], ["N", 0.6195, 0.945, 0.882], ["Al", 0.7346, 0.6485, 0.596], ["Al", 0.2347, 0.1558, 0.4421], ["Al", 0.6983, 0.628, 0.3299], ["N", 0.6875, 0.3921, 0.7207], ["Al", 0.4942, 0.9786, 0.8574], ["Al", 0.5241, 0.1857, 0.5326], ["Al", 0.1982, 0.9447, 0.2468], ["Al", 0.7355, 0.4099, 0.5543], ["Al", 0.6425, 0.2569, 0.6562], ["N", 0.783, 0.6576, 0.7867], ["Si", 0.7714, 0.0735, 0.6804], ["Si", 0.8082, 0.8166, 0.8156], ["N", 0.022, 0.038, 0.3459], ["N", 0.0596, 0.7845, 0.7308], ["Al", 0.3527, 0.8876, 0.5657], ["N", 0.3974, 0.2539, 0.5431], ["N", 0.7583, 0.2202, 0.8246], ["N", 0.2463, 0.9833, 0.5954], ["Al", 0.9163, 0.9065, 0.5726], ["N", 0.1834, 0.7223, 0.5502], ["N", 0.253, 0.9492, 0.8012], ["Al", 0.2515, 0.6536, 0.4962], ["N", 0.3378, 0.6968, 0.7102], ["Al", 0.6395, 0.1153, 0.382], ["Al", 0.1856, 0.4189, 0.3357], ["Al", 0.1695, 0.6953, 0.3121], ["Si", 0.6879, 0.3665, 0.3298], ["Al", 0.3111, 0.0662, 0.6585], ["N", 0.7901, 0.0654, 0.617], ["N", 0.2582, 0.0393, 0.3139], ["Al", 0.997, 0.3974, 0.5199], ["Al", 0.955, 0.0681, 0.7812], ["Al", 0.9508, 0.5557, 0.882], ["Al", 0.3481, 0.5323, 0.6883], ["Al", 0.6179, 0.8751, 0.7643], ["N", 0.4938, 0.1558, 0.8595], ["Al", 0.776, 0.0642, 0.8499], ["N", 0.0791, 0.7547, 0.3581], ["N", 0.7197, 0.1765, 0.4438], ["N", 0.9155, 0.7453, 0.5645], ["N", 0.4365, 0.0101, 0.514], ["Al", 0.4391, 0.5037, 0.7966], ["N", 0.4695, 0.2539, 0.6583], ["Al", 0.6518, 0.9304, 0.5787], ["H", 0.9555, 0.7944, 0.2474], ["H", 0.3672, 0.0752, 0.1841], ["H", 0.8882, 0.1095, 0.2248], ["H", 0.0244, 0.4644, 0.2834], ["H", 0.4018, 0.6067, 0.9293], ["H", 0.3419, 0.4345, 0.8734], ["H", 0.3886, 0.7381, 0.9193], ["H", 0.0307, 0.4037, 0.9101]]}, "definitions": "The barrier for holes is the channel's valence edge less the insulator's, and that for electrons is the insulator's conduction edge less the channel's. By our own rule, the glass's valence edge passes over one filled level for every 20 anions, which in oxides usually puts it 0.2 to 0.7 eV under the highest, and with nitrogen can put it further. Its conduction edge passes over up to as many empty levels that are spread over fewer than ten atoms.", "run_times": ["r²SCAN and HSE06 on the channel in our DFT code, 2 runs (3 to 12 atoms): 24 to 45 s each on 16 vCPUs (AMD EPYC, Intel Xeon).", "melt, quench and vibrations of the glass with PET-MAD, 6 runs (124 atoms): 2,650 to 3,877 s each on 4 vCPUs (AMD EPYC).", "r²SCAN relaxation of the glass in our DFT code, 6 runs (124 atoms): 91 to 128 s each on 16 vCPUs (AMD EPYC, Intel Xeon).", "levels of the glass in our DFT code, once with HSE06 and twice with dielectric-dependent PBE0, 6 runs (124 atoms): 91 to 325 s each on 16 vCPUs (AMD EPYC).", "melt and quench of the film with PET-MAD, 16 runs (176 atoms): 1,138 to 3,242 s each on 4 vCPUs (AMD EPYC, Intel Xeon).", "relaxation of the sheet on the film with PET-MAD and D3, 16 runs (212 atoms): 374 to 795 s each on 4 vCPUs (AMD EPYC, Intel Xeon).", "r²SCAN+rVV10 relaxation of the stack in our DFT code, 16 runs (212 atoms): 62 to 147 s each on 16 vCPUs (AMD EPYC, Intel Xeon)."]}